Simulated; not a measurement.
{"material": "amorphous SiO₂/largely crystalline HfO₂ with an oxide layer of 75% P and 25% Sr", "family": "dipole layers between amorphous silica and largely crystalline hafnia", "design": {"dopant": "Sr", "codopant": "P", "share": 75}, "added_cations_1e14_per_cm2": {"P": 5.44, "Sr": 1.81}, "method": "Learned potentials made this structure. NEP89 quenched the two films, and PET-MAD relaxed them, and then, with every mass set to 25 u, melted the middle of the stack at 5000 K, held it at 3200 K for 4.5 ps, cooled it to 1400 K in 9 ps and then to 100 K, and relaxed it. r²SCAN at 500 eV (PAW, Γ point, dipole correction) then relaxed it for up to 12 steps, towards 0.12 eV/Å. Atoms tagged 0 stayed where the potentials put them, and those tagged 2 moved as one body. The undoped stacks' and crystalline oxides' values were calculated beforehand in the DFT code, with the same PAW files. A threshold shift is the vacuum step of a blank, which is the same stack with a layer of HfO₂, less this stack's. In trials with P alone, no chain of bonds joined the silica to the hafnia in 3 of 16 cells. The shift of such a cell is that of two separate faces with the oxide between them, and not of a bonded gate stack.", "check_against_measurements": "This method missed its check: for six elements, differences between mean shifts were 0.32 V off, where 0.25 was allowed and predicting no change gives 0.44. That supports a large change's direction, and not its size. The other quantities are unchecked. No measured shift was compared for P. Measured with Sr alone, in other stacks: the most negative of five caps of unknown dose (Kirsch et al., Applied Physics Letters, 2008), whose shifts were 0.25 to 0.6 V in size (Sivasubramani et al., VLSI Symposium 2007).", "limits": "There is no silicon channel, gate metal or fixed charge, and the layer was put at the interface by hand. The potentials have no explicit long-range electrostatics. PET-MAD's energies favour large dipoles more than r²SCAN's do, so it probably exaggerates differences between layers. The slab's free faces can set its gap. The melt's height is fixed by an assumed volume for each oxide, which the added thickness mostly repeats.", "note": "This is one small glass. Its step scatters from glass to glass by 0.6 to 1.2 V, depending on the layer, so only the mean of many is a prediction. A state's shares are as the DFT code divides it among the atoms, and another division would give other shares.", "zero_of_the_shifts": "The blank only adds HfO₂ to HfO₂, which should shift nothing, yet its vacuum step lies 0.26 ± 0.05 V from that of the stack with no layer, for an unknown cause. So the zero of these shifts is unsure by about that much, and those from the blank were mostly more negative than the measured ones.", "threshold_shift_of_all_cells_V": {"mean": -0.526, "standard_error": 0.096, "cells": 126, "mean_from_the_stack_with_no_layer": -0.262}, "r2SCAN": {"vacuum_step_hafnia_less_silica_eV": -1.19, "slab_gap_eV": 4.221, "highest_filled_state_shares": {"O": 0.94, "Si": 0.0, "Hf": 0.06, "P": 0.0, "Sr": 0.0}, "lowest_empty_state_shares": {"O": 0.39, "Si": 0.0, "Hf": 0.61, "P": 0.0, "Sr": 0.0}, "threshold_shift_V": -0.087, "largest_force_left_eV_per_angstrom": 0.108, "dopants": {"P": {"effective_coordination_number": 3.93, "oxygen_bond_angstrom": 1.536, "share_of_its_oxygens_on_Si": 0.26, "share_of_its_oxygens_on_Hf": 0.61}, "Sr": {"effective_coordination_number": 6.46, "oxygen_bond_angstrom": 2.583, "share_of_its_oxygens_on_Si": 0.0, "share_of_its_oxygens_on_Hf": 0.86}}, "Si_O_Si_bridges": 45, "oxygens_on_one_Si": 7, "O_O_bonds": 0}, "structure_from_the_learned_potentials": {"cell_angstrom": [10.5, 10.5, 30.0], "elements": "O O O O O O Si O Si Si Si O O O O O Si Si Si O O O O O O Si Si Si O O O Si O O O O Si O O O O Si O O O O Si Si O O Si Si O O Si O O O O O Si Si Si Si O O O Si O O O Si O O Hf O O Hf Hf Hf O O O Hf O O O O Hf O O O Hf O O Hf O O O O Hf O Hf O O Hf O O O O O O Hf Hf Hf O Hf Hf O O O Hf Hf O Hf O O O Hf O Hf O O O O O O O O Hf Hf O O Hf O O O O O P O P O O O Sr O O O O P P O P O P O Sr O", "tags": "0100011001001011101011011001110111101000011011110111000011000001101010102222111211211221221221212221112212222111221111111222111212112121212222111111111111111111111111111", "positions_angstrom": [[2.609, 7.785, 8.224], [8.248, 2.421, 11.949], [5.663, 5.964, 8.44], [4.306, 8.141, 6.275], [8.296, 1.01, 6.112], [7.153, 7.78, 11.935], [9.925, 9.225, 13.263], [8.242, 5.737, 7.435], [5.286, 4.387, 8.374], [9.674, 2.21, 11.269], [10.488, 8.053, 6.389], [6.395, 3.799, 7.365], [3.594, 4.191, 11.801], [2.153, 3.563, 5.655], [5.299, 3.682, 9.817], [1.423, 9.938, 9.118], [2.245, 5.043, 11.671], [8.825, 5.439, 5.949], [1.293, 8.336, 8.939], [3.838, 4.085, 7.712], [4.738, 0.51, 10.582], [2.526, 6.583, 12.088], [0.274, 1.742, 5.945], [1.263, 4.62, 12.917], [5.963, 9.886, 12.522], [6.728, 1.001, 6.442], [0.624, 3.317, 6.19], [4.452, 10.194, 12.028], [7.721, 6.685, 9.755], [10.063, 0.769, 10.652], [6.477, 1.127, 8.07], [5.793, 0.14, 9.3], [0.329, 2.385, 12.454], [7.029, 9.913, 10.138], [6.066, 3.521, 12.343], [6.797, 8.0, 7.459], [0.825, 3.511, 9.331], [1.538, 8.068, 5.871], [9.853, 0.628, 8.14], [2.889, 5.972, 6.2], [6.051, 10.086, 6.018], [2.012, 8.087, 11.764], [1.466, 2.003, 9.369], [4.785, 4.361, 5.295], [9.372, 4.143, 13.451], [1.618, 4.657, 10.197], [5.131, 4.293, 11.32], [0.473, 0.707, 9.303], [9.567, 6.902, 5.651], [9.898, 3.346, 10.12], [7.259, 9.36, 11.681], [7.08, 6.361, 11.219], [9.976, 4.324, 5.62], [4.895, 9.647, 8.34], [7.15, 6.618, 8.253], [6.222, 2.207, 5.458], [0.859, 8.814, 12.63], [1.196, 7.757, 10.405], [7.487, 4.775, 5.186], [0.604, 3.731, 7.744], [3.409, 4.463, 6.178], [5.507, 8.925, 7.021], [6.265, 3.812, 5.744], [7.674, 3.759, 12.768], [3.337, 9.05, 11.679], [0.049, 7.833, 8.041], [8.871, 4.168, 16.292], [2.859, 7.511, 6.64], [7.886, 5.216, 12.0], [9.984, 9.557, 6.04], [8.718, 9.734, 12.291], [9.77, 0.587, 6.533], [8.887, 3.701, 22.8], [1.894, 8.952, 22.807], [7.137, 10.365, 23.285], [3.637, 1.306, 24.814], [8.665, 6.492, 18.531], [1.762, 8.218, 20.635], [0.829, 0.766, 19.356], [5.389, 2.453, 24.388], [2.223, 0.877, 15.283], [6.295, 6.529, 17.37], [3.642, 8.997, 24.765], [7.825, 8.0, 17.436], [3.543, 10.158, 21.223], [1.89, 6.23, 22.997], [7.14, 6.556, 24.809], [0.334, 10.145, 21.159], [7.139, 5.115, 23.284], [1.89, 3.702, 22.803], [4.156, 8.1, 17.41], [5.392, 3.699, 22.801], [3.638, 10.365, 23.288], [1.475, 9.264, 19.028], [8.889, 8.95, 22.803], [7.549, 4.935, 17.72], [0.14, 6.556, 24.811], [5.387, 0.978, 22.999], [7.139, 1.307, 24.81], [8.716, 4.127, 19.262], [8.918, 6.009, 20.467], [3.794, 7.794, 20.214], [8.888, 2.453, 24.385], [3.64, 3.748, 24.759], [3.833, 5.081, 21.145], [1.891, 7.701, 24.389], [1.889, 0.98, 22.999], [0.138, 1.308, 24.812], [3.641, 6.554, 24.81], [8.382, 9.375, 18.731], [9.235, 1.056, 19.884], [5.028, 2.391, 18.871], [0.139, 10.366, 23.288], [3.639, 5.115, 23.283], [9.159, 2.896, 20.756], [2.696, 8.896, 14.916], [5.571, 3.631, 20.7], [5.168, 9.27, 20.665], [7.226, 5.185, 21.24], [7.044, 10.105, 21.145], [10.418, 4.867, 21.185], [5.39, 7.702, 24.385], [1.889, 2.452, 24.387], [0.138, 8.998, 24.763], [4.998, 6.618, 18.978], [0.732, 2.639, 20.251], [7.143, 2.463, 20.72], [8.889, 0.977, 22.997], [1.982, 4.43, 20.534], [5.387, 8.95, 22.8], [0.204, 1.247, 15.609], [5.887, 4.808, 19.073], [5.39, 6.227, 22.995], [9.352, 7.854, 13.97], [7.136, 8.998, 24.76], [0.185, 0.896, 17.498], [7.139, 3.749, 24.761], [10.224, 10.343, 14.36], [0.136, 3.749, 24.758], [0.139, 5.117, 23.285], [8.89, 7.702, 24.388], [8.89, 6.229, 22.997], [9.933, 7.732, 20.672], [8.933, 9.538, 20.617], [3.567, 2.618, 20.733], [7.263, 3.455, 14.391], [0.688, 3.08, 14.817], [6.361, 9.256, 16.689], [1.681, 6.328, 19.839], [4.934, 9.41, 17.228], [6.839, 3.073, 16.826], [0.262, 3.59, 13.46], [2.871, 3.817, 18.737], [9.636, 8.422, 16.433], [8.651, 1.74, 15.634], [1.631, 7.875, 17.003], [8.226, 6.615, 15.794], [6.344, 7.712, 19.762], [5.074, 10.087, 18.604], [2.719, 1.292, 18.689], [3.535, 2.464, 19.178], [9.574, 7.232, 15.388], [0.339, 6.449, 15.488], [7.945, 3.089, 15.724], [3.872, 0.258, 13.54], [3.203, 10.294, 14.896], [4.284, 10.385, 16.148], [7.156, 1.128, 18.446], [5.529, 5.872, 11.199]]}, "structure_after_r2SCAN": {"cell_angstrom": [10.5, 10.5, 30.0], "elements": "O O O O O O Si O Si Si Si O O O O O Si Si Si O O O O O O Si Si Si O O O Si O O O O Si O O O O Si O O O O Si Si O O Si Si O O Si O O O O O Si Si Si Si O O O Si O O O Si O O Hf O O Hf Hf Hf O O O Hf O O O O Hf O O O Hf O O Hf O O O O Hf O Hf O O Hf O O O O O O Hf Hf Hf O Hf Hf O O O Hf Hf O Hf O O O Hf O Hf O O O O O O O O Hf Hf O O Hf O O O O O P O P O O O Sr O O O O P P O P O P O Sr O", "tags": "0100011001001011101011011001110111101000011011110111000011000001101010102222111211211221221221212221112212222111221111111222111212112121212222111111111111111111111111111", "positions_angstrom": [[2.609, 7.785, 8.224], [8.359, 2.386, 11.951], [5.663, 5.964, 8.44], [4.306, 8.141, 6.275], [8.296, 1.01, 6.112], [7.182, 7.758, 11.942], [9.988, 9.304, 13.141], [8.242, 5.737, 7.435], [5.286, 4.387, 8.374], [9.789, 2.218, 11.268], [10.488, 8.053, 6.389], [6.395, 3.799, 7.365], [3.652, 4.206, 11.82], [2.153, 3.563, 5.655], [5.304, 3.674, 9.805], [1.462, 9.955, 9.03], [2.337, 5.099, 11.619], [8.825, 5.439, 5.949], [1.296, 8.353, 8.923], [3.838, 4.085, 7.712], [4.808, 0.585, 10.534], [2.634, 6.645, 11.99], [0.274, 1.742, 5.945], [1.325, 4.737, 12.853], [6.022, 9.888, 12.452], [6.728, 1.001, 6.442], [0.624, 3.317, 6.19], [4.527, 10.246, 11.948], [7.739, 6.712, 9.736], [10.187, 0.785, 10.651], [6.477, 1.127, 8.07], [5.816, 0.136, 9.271], [0.471, 2.447, 12.421], [7.038, 9.85, 10.066], [6.156, 3.478, 12.278], [6.797, 8.0, 7.459], [0.897, 3.523, 9.316], [1.538, 8.068, 5.871], [9.853, 0.628, 8.14], [2.889, 5.972, 6.2], [6.051, 10.086, 6.018], [2.091, 8.154, 11.721], [1.528, 2.01, 9.309], [4.785, 4.361, 5.295], [9.46, 4.18, 13.364], [1.723, 4.67, 10.148], [5.184, 4.275, 11.314], [0.522, 0.722, 9.26], [9.567, 6.902, 5.651], [9.986, 3.361, 10.125], [7.298, 9.325, 11.61], [7.121, 6.356, 11.199], [9.976, 4.324, 5.62], [4.895, 9.647, 8.34], [7.15, 6.618, 8.253], [6.222, 2.207, 5.458], [0.982, 8.932, 12.61], [1.194, 7.826, 10.407], [7.487, 4.775, 5.186], [0.604, 3.731, 7.744], [3.409, 4.463, 6.178], [5.507, 8.925, 7.021], [6.265, 3.812, 5.744], [7.761, 3.754, 12.699], [3.422, 9.097, 11.584], [0.049, 7.833, 8.041], [9.058, 4.414, 16.092], [2.859, 7.511, 6.64], [7.96, 5.189, 11.901], [9.984, 9.557, 6.04], [8.788, 9.695, 12.115], [9.77, 0.587, 6.533], [9.27, 4.312, 22.524], [2.278, 9.563, 22.531], [7.521, 10.977, 23.01], [4.021, 1.917, 24.539], [8.862, 6.957, 18.358], [2.038, 8.7, 20.41], [1.202, 1.226, 19.118], [5.772, 3.064, 24.112], [2.203, 0.876, 15.048], [6.437, 6.932, 17.248], [4.026, 9.608, 24.49], [7.928, 8.409, 17.288], [4.001, 10.883, 20.96], [2.274, 6.841, 22.722], [7.524, 7.168, 24.534], [0.713, 10.651, 20.893], [7.522, 5.727, 23.008], [2.273, 4.313, 22.527], [4.326, 8.469, 17.371], [5.776, 4.31, 22.526], [4.022, 10.976, 23.013], [1.852, 9.722, 18.796], [9.272, 9.561, 22.528], [7.781, 5.391, 17.494], [0.524, 7.167, 24.536], [5.771, 1.59, 22.724], [7.523, 1.918, 24.534], [9.083, 4.616, 19.045], [9.275, 6.485, 20.221], [4.079, 8.349, 20.228], [9.272, 3.064, 24.11], [4.024, 4.359, 24.484], [4.246, 5.675, 20.771], [2.275, 8.312, 24.114], [2.273, 1.591, 22.723], [0.522, 1.919, 24.537], [4.024, 7.166, 24.535], [8.603, 9.81, 18.509], [9.586, 1.531, 19.637], [5.352, 2.795, 18.742], [0.523, 10.978, 23.012], [4.023, 5.727, 23.008], [9.523, 3.376, 20.506], [2.926, 8.948, 14.789], [5.916, 4.07, 20.466], [5.497, 9.812, 20.421], [7.58, 5.743, 20.984], [7.41, 10.637, 20.875], [10.859, 5.435, 20.915], [5.774, 8.313, 24.11], [2.273, 3.064, 24.112], [0.522, 9.609, 24.488], [5.145, 7.011, 18.955], [1.076, 3.146, 19.975], [7.52, 2.961, 20.515], [9.273, 1.588, 22.722], [2.339, 4.918, 20.23], [5.771, 9.561, 22.525], [0.255, 1.359, 15.444], [6.212, 5.241, 18.896], [5.774, 6.839, 22.72], [9.471, 7.916, 13.862], [7.52, 9.61, 24.484], [0.428, 1.147, 17.325], [7.523, 4.361, 24.486], [10.141, 10.506, 14.174], [0.52, 4.36, 24.483], [0.522, 5.728, 23.009], [9.273, 8.313, 24.113], [9.274, 6.84, 22.722], [10.316, 8.231, 20.402], [9.276, 10.051, 20.342], [3.81, 3.198, 20.489], [7.352, 3.561, 14.321], [0.803, 3.203, 14.762], [6.477, 9.596, 16.434], [2.118, 6.825, 19.411], [5.088, 9.761, 17.055], [6.989, 3.471, 16.756], [0.364, 3.678, 13.396], [3.238, 4.294, 18.425], [9.771, 8.687, 16.257], [8.716, 1.944, 15.699], [1.834, 8.003, 16.956], [8.357, 6.826, 15.772], [6.554, 8.199, 19.502], [5.307, 10.545, 18.356], [3.045, 1.791, 18.422], [3.853, 2.952, 18.94], [9.714, 7.42, 15.322], [0.458, 6.619, 15.471], [8.078, 3.336, 15.662], [3.939, 0.383, 13.39], [3.294, 10.385, 14.742], [4.338, 10.652, 15.971], [7.446, 1.531, 18.259], [5.579, 5.851, 11.2]]}, "run_times": ["melt and quench of 2 cells with the learned potential PET-MAD, 64 runs (169 atoms): 3,320 to 8,867 s each on 4 vCPUs (AMD EPYC).", "r²SCAN relaxation, 127 runs (169 atoms): 142 to 1,340 s each on 16 vCPUs (AMD EPYC, Intel Xeon).", "HSE06 single point, 4 runs (169 atoms): 420 to 1,516 s each on 16 vCPUs (AMD EPYC, Intel Xeon)."]}